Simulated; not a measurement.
{"formula": "Mg4Pt15In", "space_group": "P4/mmm", "property": "orbital make-up of the electronic states", "method": {"name": "r²SCAN, with Löwdin's projections of the states", "program": "our DFT code", "known_error": "In our tests on 61 crystals, our DFT code and VASP agreed within 0.05 eV on a centre and 1 point on a share nine times in ten, but another choice of orbitals often changes a share by 10 to 60% of itself, and typically moves a centre by 0.1 eV, or by 0.3 for an early metal's d and 0.7 for a metal's p."}, "notes": ["Our DFT code projects the states on free atoms' orbitals, made orthogonal by Löwdin's method, and our own script averages over energy, so counts and shares are approximate.", "A shell's centre is the mean energy of the middle 80% of its filled states, over all its element's atoms, and its marks are the means around their 10% and 90% points. Its count includes its share of the bonds, so a formally empty shell has one too.", "Energies are from the Fermi level, and states are counted down to −12 eV, or −17 for In 5s and In 5p. A shell may have gaps between its marks, so its centre is a mean and needn't be a level. Weight in a distant band can pull a mark far out, and the centre too.", "Densities of states are of both spins, and are converged to about 5%, except beside narrow peaks and in dips. Those at the Fermi level are averaged over about 0.1 eV, so beside a steep edge they take in its tail.", "The rest of the states lies in shells that aren't named, such as most elements' outer s, or in no orbital, as between the atoms. Most metals' empty p shells aren't projected on, so their neighbours' counts and shares take in part of that weight.", "These states are calculated without spin–orbit coupling, which would split In 5p and Pt 5d."], "structure": {"cell": {"a": 3.944, "c": 19.751}, "sites": [["Mg", "2g", 0, 0, 0.2028], ["Mg", "2g", 0, 0, 0.4009], ["Pt", "1c", 0.5, 0.5, 0], ["Pt", "2e", 0, 0.5, 0.5], ["Pt", "2h", 0.5, 0.5, 0.2032], ["Pt", "2h", 0.5, 0.5, 0.4009], ["Pt", "4i", 0, 0.5, 0.1044], ["Pt", "4i", 0, 0.5, 0.302], ["In", "1a", 0, 0, 0]], "relaxed_in": "r²SCAN", "starting_structure": "a calculated one from the Alexandria database"}, "values": {"filled_shells": {"Pt 5d": {"electrons_per_atom": 9.0, "centre_eV": -3.28, "lower_mark_eV": -5.6, "upper_mark_eV": -1.1}, "In 5s": {"electrons_per_atom": 1.2, "centre_eV": -6.29, "lower_mark_eV": -9.3, "upper_mark_eV": -0.5}, "In 5p": {"electrons_per_atom": 2.1, "centre_eV": -4.73, "lower_mark_eV": -7.7, "upper_mark_eV": -1.3}}, "states_at_the_fermi_level_per_eV_per_atom": 0.89, "mean_states_per_eV_per_atom_in_ranges_from_the_fermi_level": {"−1.5 to 0 eV": 0.88, "−0.3 to 0 eV": 0.81, "0 to 0.3 eV": 0.78, "0 to 1.5 eV": 0.32}, "shares_at_the_fermi_level_percent": {"Pt 5d": 76, "In 5s": 1, "In 5p": 1, "the rest": 22}, "states_at_the_fermi_level_per_eV_per_atom_of_its_element": {"Pt 5d": 0.91, "In 5s": 0.17, "In 5p": 0.14}}, "ground_state": {"method": "r²SCAN", "program": "our DFT code", "energy_above_hull_meV_per_atom": 1, "magnetic_order": "none"}, "notes_on_the_results": {"notes": ["Within 1.5 eV of the Fermi level the density of states, per eV and atom and averaged over about 0.1 eV, is highest (1.73) at the lower end of that range. Within 1.5 eV of the Fermi level it is lowest (0.093) at the upper end of that range."]}, "run_times": {"this_property": ["Our DFT code, r²SCAN single point with density of states (20 atoms, 243 k-points, 1,156-point k-mesh for the density of states): 56 s on 16 vCPUs (Intel Xeon)."]}}